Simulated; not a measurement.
{"stack": "SiO₂ on GaN(1-100)", "model": "The clean cell has 269 atoms and is 12.7 × 10.4 Å in the plane. It repeats 13 Å of GaN and 12 Å of amorphous SiO₂, with no vacuum. In the plane the GaN has r²SCAN's lattice constant (a = 3.184 Å). The film is one small, fully bonded network of about 2.2 g/cm³, which stands in for the glass. Each face has seven Ga–O and seven N–Si bonds to the film. The cell is one of 48 networks that were annealed by switching bonds under a model of springs, with four H atoms on chosen sorts of site. The learned potential PET-MAD relaxed the lowest, and r²SCAN chose among eight for a low energy, a clean gap, a small field in the channel and a usual density. The cell was aged until 47 anneals and pushes with PET-MAD proposed nothing that r²SCAN put 0.01 eV lower. r²SCAN then relaxed its atoms and its period. A real interface has many local structures, and this is only one.", "method": "Plane-wave PAW DFT, with waves that fade out about a cutoff of 510 eV and end at 561, the one k-point (¼, ¼, ¼) and 0.01 eV of Gaussian smearing. The meta-GGA r²SCAN and the screened hybrid HSE06 each relaxed all the atoms, at a fixed lattice. A layer's band edges are calculated apart, in the same functional on a k-mesh, and lined up by the potential at its inner atoms. They are the bulk material's, and lack a thin layer's confinement, though a monolayer's are those of the lone sheet. A crystal's have r²SCAN's shift from spin–orbit coupling, which nothing else has, and a glass's lie in the tails of its bands. The edges of GaN are its own crystal's, unstrained, over the whole zone and with r²SCAN's shift from spin–orbit coupling. The edges of amorphous SiO₂ are the mean highest filled and lowest empty levels of 6 bulk cells of about 110 atoms, less any on an atom that lacks a bond. They lie in its bands' tails, lack spin–orbit coupling, and in HSE06 scatter by 0.03 and 0.02 eV. Learned potentials quenched those cells, which were picked from more for a low energy and a wide gap, and DFT relaxed them.", "known_errors": "Against 36 measured valence offsets at insulators, HSE06 was 0.73 eV off on average (36% of their size), mostly too low. That missed our marks, but beat predicting no change between like cases. Against 21 measured barriers for electrons, counted from either edge of the channel, HSE06 was 0.62 eV off on average (19% of their size). That missed our marks, but beat predicting no change between like cases. Laboratories differ by over 1 eV on several of these pairs, and many samples have an interlayer that these stacks lack. So small an interface with a glass has a dipole of its own: over the unstrained models of SiO₂ on Si(001), HSE06's barrier for holes runs from 3.4 to 4.1 eV, a range of 18%. G₀W₀'s edges aren't shown to be better than the hybrids'. It has no vertex terms or vibrations, its gap of Si is 1.41 eV, or 26% over the 1.12 measured at room temperature, and a start from r²SCAN made seven crystals' gaps 6 to 15% narrower.", "band_offsets": [{"at": "interface 1, GaN(1-100) under SiO₂", "from": "GaN", "into": "amorphous SiO₂", "barrier for holes, eV": {"HSE06": 0.89, "HISS": 1.15, "TASK": 0.74, "r²SCAN": 0.61}, "barrier for electrons, eV": {"HSE06": 3.37, "HISS": 3.33, "TASK": 4.64, "r²SCAN": 3.39}}, {"at": "interface 2, GaN(1-100) under SiO₂", "from": "GaN", "into": "amorphous SiO₂", "barrier for holes, eV": {"HSE06": 1.27, "HISS": 1.5, "TASK": 1.08, "r²SCAN": 0.99}, "barrier for electrons, eV": {"HSE06": 2.99, "HISS": 2.99, "TASK": 4.31, "r²SCAN": 3.01}}], "layers": [{"material": "GaN", "heights_angstrom": [0.0, 13.4], "bulk_gap_eV": {"HSE06": 3.21, "HISS": 4.06, "TASK": 3.11, "r²SCAN": 2.36}, "the edges' shifts by G₀W₀ from HSE06, in the bulk crystal, eV": {"valence": -0.8, "conduction": -0.1}, "HSE06's slope of an electron's energy along z, eV/nm, by a fit that is drawn towards zero where the sites scatter": 0.0}, {"material": "amorphous SiO₂", "heights_angstrom": [13.4, 25.3], "bulk_gap_eV": {"HSE06": 7.47, "HISS": 8.54, "TASK": 8.5, "r²SCAN": 6.36}, "HSE06's slope of an electron's energy along z, eV/nm, by a fit that is drawn towards zero where the sites scatter": -0.32}], "this_cell's_own_gap_at_its_k_point_eV": {"HSE06": 4.2, "HISS": 5.0, "TASK": 4.11, "r²SCAN": 3.34}, "structure_in_HSE06": {"lattice_angstrom": [[12.734, 0.0, 0.0], [0.0, 10.369, 0.0], [-0.742, 0.908, 25.284]], "symbols": ["Ga", "N", "Ga", "N", "Ga", "Ga", "N", "N", "Ga", "Ga", "N", "N", "Ga", "N", "Ga", "N", "Ga", "N", "Ga", "N", "Ga", "Ga", "N", "N", "Ga", "Ga", "N", "N", "Ga", "N", "Ga", "N", "Ga", "Ga", "N", "N", "Ga", "Ga", "N", "N", "Ga", "Ga", "N", "N", "Ga", "Ga", "N", "N", "Ga", "N", "Ga", "N", "Ga", "Ga", "N", "N", "Ga", "Ga", "N", "N", "Ga", "N", "Ga", "N", "Ga", "Ga", "N", "N", "Ga", "Ga", "N", "N", "Ga", "Ga", "N", "N", "Ga", "Ga", "N", "N", "Ga", "Ga", "N", "N", "Ga", "Ga", "N", "N", "Ga", "Ga", "N", "N", "Ga", "Ga", "N", "N", "Ga", "N", "Ga", "N", "Ga", "Ga", "N", "N", "Ga", "Ga", "N", "N", "Ga", "N", "Ga", "N", "Ga", "Ga", "N", "N", "Ga", "Ga", "N", "N", "Ga", "Ga", "N", "N", "Ga", "Ga", "N", "N", "Ga", "N", "Ga", "N", "Ga", "Ga", "N", "N", "Ga", "Ga", "N", "N", "Ga", "N", "Ga", "N", "Ga", "N", "Ga", "N", "Ga", "Ga", "N", "N", "Ga", "Ga", "N", "N", "Ga", "N", "Ga", "N", "H", "H", "H", "H", "Si", "Si", "Si", "Si", "Si", "Si", "Si", "Si", "Si", "Si", "Si", "Si", "Si", "Si", "Si", "Si", "Si", "Si", "Si", "Si", "Si", "Si", "Si", "Si", "Si", "Si", "Si", "Si", "Si", "Si", "Si", "Si", "Si", "Si", "Si", "O", "O", "O", "O", "O", "O", "O", "O", "O", "O", "O", "O", "O", "O", "O", "O", "O", "O", "O", "O", "O", "O", "O", "O", "O", "O", "O", "O", "O", "O", "O", "O", "O", "O", "O", "O", "O", "O", "O", "O", "O", "O", "O", "O", "O", "O", "O", "O", "O", "O", "O", "O", "O", "O", "O", "O", "O", "O", "O", "O", "O", "O", "O", "O", "O", "O", "O", "O", "O", "O"], "positions_angstrom": [[1.4, 2.79, 0.69], [1.4, 4.75, 0.68], [1.39, 8.05, 0.61], [1.46, 10.04, 0.61], [4.59, 2.88, 0.81], [7.73, 2.7, 0.95], [4.57, 4.84, 0.64], [7.71, 4.61, 0.7], [4.55, 8.06, 0.81], [7.74, 8.02, 0.7], [4.62, 10.01, 0.83], [7.7, 9.99, 0.91], [10.91, 2.73, 0.6], [10.9, 4.7, 0.42], [10.93, 7.94, 0.66], [10.85, 9.89, 0.65], [12.52, 0.24, 1.5], [12.51, 2.19, 1.58], [12.48, 5.42, 1.48], [12.55, 7.38, 1.59], [2.99, 0.28, 1.7], [6.15, 0.27, 1.84], [2.98, 2.23, 1.69], [6.11, 2.21, 1.84], [2.97, 5.48, 1.6], [6.17, 5.43, 1.66], [2.92, 7.42, 1.68], [6.16, 7.37, 1.69], [9.35, 0.21, 1.73], [9.4, 2.16, 1.73], [9.34, 5.36, 1.55], [9.34, 7.31, 1.63], [12.51, 2.82, 3.42], [2.97, 2.85, 3.51], [12.51, 4.79, 3.35], [2.97, 4.81, 3.44], [12.53, 8.01, 3.43], [2.94, 8.02, 3.5], [12.53, 9.97, 3.38], [2.97, 9.98, 3.5], [6.15, 2.85, 3.61], [9.37, 2.82, 3.52], [6.15, 4.8, 3.5], [9.35, 4.78, 3.42], [6.16, 8.0, 3.53], [9.35, 7.97, 3.47], [6.15, 9.95, 3.61], [9.35, 9.93, 3.53], [1.35, 0.25, 4.37], [1.36, 2.21, 4.38], [1.35, 5.43, 4.34], [1.36, 7.38, 4.41], [4.54, 0.25, 4.46], [7.77, 0.23, 4.45], [4.54, 2.2, 4.46], [7.78, 2.19, 4.45], [4.55, 5.44, 4.4], [7.77, 5.42, 4.39], [4.54, 7.39, 4.43], [7.76, 7.37, 4.42], [10.96, 0.22, 4.38], [10.96, 2.18, 4.41], [10.95, 5.42, 4.35], [10.96, 7.37, 4.39], [1.36, 2.84, 6.22], [4.55, 2.84, 6.27], [1.36, 4.79, 6.19], [4.56, 4.8, 6.24], [1.37, 8.02, 6.25], [4.55, 8.02, 6.27], [1.37, 9.97, 6.21], [4.55, 9.97, 6.28], [7.77, 2.83, 6.27], [10.94, 2.83, 6.24], [7.76, 4.79, 6.23], [10.94, 4.79, 6.2], [7.76, 8.01, 6.26], [10.96, 8.01, 6.23], [7.76, 9.96, 6.28], [10.95, 9.96, 6.22], [-0.21, 10.6, 7.16], [2.95, 10.61, 7.16], [12.52, 2.19, 7.16], [2.95, 2.2, 7.15], [12.52, 5.43, 7.15], [2.95, 5.43, 7.14], [-0.2, 7.38, 7.2], [2.95, 7.38, 7.2], [6.15, 10.61, 7.16], [9.36, 10.6, 7.16], [6.16, 2.2, 7.16], [9.36, 2.19, 7.18], [6.17, 5.43, 7.15], [9.36, 5.42, 7.15], [6.15, 7.38, 7.17], [9.37, 7.37, 7.16], [-0.22, 2.83, 8.98], [-0.22, 4.79, 8.99], [-0.18, 8.01, 9.06], [-0.2, 9.96, 8.99], [2.96, 2.84, 8.97], [6.17, 2.84, 8.99], [2.95, 4.79, 8.97], [6.17, 4.79, 8.99], [2.96, 8.02, 9.06], [6.14, 8.01, 9.0], [2.96, 9.97, 8.99], [6.15, 9.96, 8.98], [9.34, 2.83, 9.02], [9.35, 4.78, 9.0], [9.37, 8.01, 8.99], [9.35, 9.97, 8.99], [1.38, 10.58, 9.93], [4.55, 10.59, 9.91], [1.37, 2.18, 9.86], [4.57, 2.18, 9.86], [1.37, 5.45, 9.91], [4.56, 5.44, 9.87], [1.4, 7.4, 10.08], [4.55, 7.39, 9.98], [7.74, 10.62, 9.87], [10.95, 10.61, 9.91], [7.74, 2.21, 9.95], [10.93, 2.2, 9.94], [7.77, 5.4, 9.93], [10.93, 5.41, 9.95], [7.77, 7.36, 9.86], [10.95, 7.37, 9.95], [1.38, 2.87, 11.64], [1.36, 4.83, 11.71], [1.41, 8.01, 12.01], [1.39, 9.93, 11.76], [4.55, 2.84, 11.66], [7.71, 2.83, 11.81], [4.56, 4.8, 11.68], [7.79, 4.77, 11.79], [4.58, 8.02, 11.84], [7.77, 8.03, 11.64], [4.53, 9.96, 11.72], [7.72, 9.98, 11.67], [10.94, 2.85, 11.78], [10.91, 4.8, 11.8], [10.96, 8.0, 11.77], [10.95, 9.95, 11.72], [-0.2, 10.54, 12.69], [-0.16, 2.15, 12.61], [-0.21, 5.37, 12.75], [-0.24, 7.32, 12.9], [2.96, 10.61, 12.71], [6.13, 10.54, 12.66], [2.95, 2.23, 12.51], [6.09, 2.14, 12.72], [2.98, 5.41, 12.65], [6.15, 5.37, 12.65], [3.1, 7.37, 13.1], [6.25, 7.33, 12.6], [9.33, 10.58, 12.59], [9.34, 2.14, 12.64], [9.34, 5.44, 12.81], [9.32, 7.42, 12.64], [2.89, 10.28, 14.2], [9.37, 2.41, 13.62], [7.78, 7.82, -0.81], [1.43, 5.08, -0.29], [0.44, 2.51, 18.81], [9.36, 1.1, 18.2], [9.35, 4.72, 16.16], [2.79, 6.42, 17.47], [3.64, 7.48, 14.88], [10.71, 9.92, 21.8], [0.04, 2.76, 14.24], [2.89, 2.86, 14.16], [5.74, 2.58, 19.52], [10.6, 2.4, 20.43], [9.74, 1.03, 24.29], [8.56, 8.92, 19.84], [3.88, 5.9, 21.53], [3.9, 9.16, 17.28], [5.63, 9.86, 19.6], [6.7, 4.79, 21.55], [1.44, 9.99, 18.48], [6.37, 7.96, 14.25], [12.15, 8.08, 14.51], [0.58, 9.3, 22.79], [0.1, 7.59, 17.37], [1.1, 1.29, 24.27], [5.75, 2.84, 14.32], [3.1, 4.04, 19.34], [9.22, 8.18, 14.25], [4.04, 6.62, 24.37], [7.26, 2.72, 16.83], [9.88, 6.47, 24.11], [11.36, 2.31, 16.59], [10.12, 6.55, 18.63], [4.03, 1.3, 24.51], [9.77, 5.09, 21.33], [6.86, 1.17, 24.55], [2.92, 8.8, 20.84], [6.9, 5.85, 24.26], [-0.23, 9.61, 14.26], [0.4, 9.16, 17.58], [5.63, 6.82, 24.14], [3.42, 5.1, 18.15], [8.27, 6.61, 23.96], [3.11, 4.71, 20.8], [4.08, 2.9, 24.55], [6.71, 4.68, 23.17], [10.6, 7.76, 14.93], [10.9, 0.92, 20.97], [6.95, 2.74, 24.67], [9.6, 5.88, 17.26], [0.16, 7.39, 15.76], [5.28, 9.63, 18.01], [4.27, 2.35, 14.81], [1.85, 9.01, 19.68], [9.03, 10.04, 18.8], [10.1, 3.51, 21.48], [4.16, 2.83, 19.4], [6.1, 9.53, 14.18], [3.48, 8.1, 24.53], [5.21, 7.08, 14.94], [3.69, 8.91, 15.68], [0.79, 2.85, 24.38], [11.65, 1.93, 15.05], [6.66, 2.16, 15.44], [4.31, 9.59, 20.52], [9.46, 5.05, 14.59], [11.48, 7.29, 18.19], [10.44, 7.92, 24.38], [2.63, 0.9, 23.86], [11.96, 2.94, 19.77], [5.99, 4.4, 14.17], [2.06, 9.17, 22.14], [7.89, 4.15, 16.5], [3.63, 7.71, 17.96], [12.06, 9.0, 21.78], [2.79, 10.29, 17.64], [0.31, 10.89, 23.13], [9.16, 9.77, 14.18], [0.03, 2.73, 17.27], [10.77, 1.05, 17.4], [8.17, 5.34, 21.16], [10.38, 3.55, 16.59], [1.51, 2.3, 14.78], [8.94, 7.53, 19.14], [10.52, 10.43, 23.31], [1.65, 3.46, 19.12], [10.09, 2.6, 24.37], [8.24, 1.5, 17.15], [6.29, 2.98, 18.07], [9.43, 2.25, 19.33], [7.83, 7.6, 14.88], [0.82, 0.97, 19.06], [1.25, 6.59, 17.92], [6.94, 9.0, 20.04], [8.21, 11.04, 23.84], [0.56, 8.44, 24.15], [2.85, 6.45, 15.84], [10.43, 5.62, 19.94], [2.88, 4.44, 14.15], [10.35, 5.77, 22.71], [5.48, 5.82, 21.23], [3.33, 7.26, 20.93], [6.04, 1.03, 19.83], [9.42, 9.12, 21.21], [-0.18, 4.34, 14.25], [6.4, 3.43, 20.74], [5.43, 11.07, 23.9], [3.49, 5.8, 23.11]]}, "run_times": ["r²SCAN relaxation (269 atoms): 61 s on 16 vCPUs (AMD EPYC).", "r²SCAN single point with a search for lower states in the DFT code (269 atoms): 144 s on 16 vCPUs (AMD EPYC).", "HSE06 relaxation (269 atoms): 459 s on 16 vCPUs (AMD EPYC).", "HSE06 single point with a search for lower states in the DFT code (269 atoms): 43 s on one H200.", "HISS single point with a search for lower states in the DFT code (269 atoms): 66 s on one H200.", "TASK single point with a search for lower states in the DFT code (269 atoms): 142 s on 16 vCPUs (AMD EPYC)."]}